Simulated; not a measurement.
{"formula": "Fe3RhIr", "space_group": "Cmcm", "property": "relaxed structure and formation energy", "method": {"name": "r²SCAN", "program": "dft", "known_error": "On magnetic metals in our tests, it missed measured formation enthalpies by 0.08 eV per atom and volumes by 2% on average. Its competing phases and elements may have used any of our builds. Put on one zero, their energies agreed within 0.13 meV per atom in nine of ten, but about one magnetic run in fifty ended in another state."}, "notes": ["A learned potential took the relaxation's first steps, and DFT finished it. No distortion of lower symmetry was looked for, except any that an order of spins or orbitals brings, so the crystal may be unstable against one.", "The values with spin–orbit coupling rest on a further run, with no atom moved and the spins started along c. All the others leave it out.", "The hull is built from a list of measured and predicted phases of these elements, in the same method. Most of those were relaxed by a learned potential and then loosely by DFT, which in a few left the potential's cell as it was.", "In our tests the cohesive energies of 22 transition metals missed by 0.4 eV per atom on average, and a compound carries its elements' errors in proportion.", "The states at the Fermi level are averaged over about 0.1 eV.", "A label such as Fe1 counts that element's sites, in the structure's order.", "The formation energy is relative to ferromagnetic bcc Fe, fcc Rh and fcc Ir.", "Our list of phases has no other structure of this formula, so none was compared.", "r²SCAN puts the magnetic metals Cr, Fe and Co too low in energy beside many of their compounds, so one that has been made can seem unstable, most of all where that element is among its competing phases. In our tests, the formation energies of CoSb, Co₂P, Zr₂Co, HfCo₂, FeGe, FeSi and Cr₃Si lay about 0.1 to 0.2 eV per atom above measured ones, but those of Pt's alloys with Cr or Fe (CrPt₃, FePt, FePt₃ and Fe₃Pt) lay about as far below.", "The magnetic orders were compared without spin–orbit coupling, which is strong on Rh and Ir, and can change which is lowest.", "r²SCAN can give a metal moments that are too large, or that the real one lacks, and can choose the wrong order."], "structure": {"cell": {"a": 4.184, "b": 15.06, "c": 4.183}, "sites": [["Fe", "4c", 0, 0.0466, 0.25], ["Fe", "4c", 0, 0.25, 0.25], ["Fe", "4c", 0, 0.4532, 0.25], ["Rh", "4c", 0, 0.649, 0.25], ["Ir", "4c", 0, 0.8515, 0.25]], "relaxed_in": "r²SCAN", "before_relaxation": {"source": "a calculated one from the Alexandria database", "space_group": "P2_1/m", "cell": {"a": 4.527, "b": 4.199, "c": 7.003, "beta": 108.55}, "sites": [["Fe", "2e", 0.032, 0.25, 0.4036], ["Fe", "2e", 0.6284, 0.25, 0.5959], ["Fe", "2e", 0.834, 0.25, 0.0039], ["Rh", "2e", 0.4248, 0.25, 0.2035], ["Ir", "2e", 0.211, 0.25, 0.7906]]}}, "values": {"formation_energy_eV_per_atom": -0.183, "energy_above_hull_meV_per_atom": 19, "cohesive_energy_eV_per_atom": 5.49, "band_gap_eV": 0.0, "states_at_fermi_level_per_eV_per_atom": 0.7, "unenhanced_sommerfeld_coefficient_mJ_per_K2_per_mol_of_atoms": 1.66, "density_g_per_cm3": 11.66, "volume_Å3_per_atom": 13.18, "magnetic_order": "ferromagnetic", "kind_of_order_is_decided_in_this_method": true, "net_moment_μB_per_formula_unit": 11.45, "formation_energy_with_spin_orbit_eV_per_atom": -0.178, "band_gap_with_spin_orbit_eV": 0.0, "states_at_fermi_level_with_spin_orbit_per_eV_per_atom": 0.68, "dimensions_of_bonding": 3, "is_polar": false, "nearest_neighbours_Å": {"Fe–Fe": 2.52, "Fe–Ir": 2.59, "Fe–Rh": 2.59}, "neighbours": {"Fe1": "8 Fe (4 at 2.52 and 4 at 2.96 Å), 3 Ir (2 at 2.59 and 1 at 2.94 Å) and 2 Rh at 2.60 Å", "Fe2": "4 Rh at 2.59 Å, 4 Ir at 2.59 Å and 4 Fe at 2.96 Å", "Fe3": "8 Fe (4 at 2.52 and 4 at 2.96 Å), 2 Ir at 2.59 Å and 3 Rh (2 at 2.60 and 1 at 2.95 Å)", "Rh": "9 Fe (4 at 2.59, 4 at 2.60 and 1 at 2.95 Å) and 5 Ir (4 at 2.96 and 1 at 3.05 Å)", "Ir": "9 Fe (8 at 2.59 and 1 at 2.94 Å) and 5 Rh (4 at 2.96 and 1 at 3.05 Å)"}, "lowest_mixture_of_other_formulas": [{"formula": "Fe5Rh3", "space_group": "Cmmm", "share_of_atoms": 0.533, "formation_energy_eV_per_atom": -0.212, "structure_is_from": "Alexandria"}, {"formula": "FeIr", "space_group": "Pm-3m", "share_of_atoms": 0.333, "formation_energy_eV_per_atom": -0.2, "structure_is_by_analogy": true}, {"formula": "Fe3Ir", "space_group": "P4/mmm", "share_of_atoms": 0.133, "formation_energy_eV_per_atom": -0.164, "structure_is_by_analogy": true}], "energy_above_that_mixture_meV_per_atom": 19}, "notes_on_the_results": {"notes": ["The crystal's relaxation began in space group P2_1/m with 10 atoms in the primitive cell, and ended within 0.03 Å of the higher symmetry of space group Cmcm."]}, "run_times": {"relaxation_and_ground_state": ["The learned potential PET-OMat, first guess at the structure, which DFT may not use (10 atoms): 12 s on 4 vCPUs (AMD EPYC).", "r²SCAN single point, 3 runs (10 atoms): from 15 s (72 k-points, spin-polarised) to 30 s (336 k-points, spin-polarised, light settings) on 4 vCPUs, summing to 65 s.", "r²SCAN single point, 44 runs (spin-polarised): from 9 s (10 atoms, 336 k-points, light settings) to 63 s (20 atoms, 168 k-points, light settings) on 16 vCPUs, summing to 16 min.", "r²SCAN relaxation, 6 runs (spin-polarised): from 35 s (10 atoms, 672 k-points, 4 steps) to 69 s (20 atoms, 192 k-points, 10 steps) on 16 vCPUs, summing to 4.4 min.", "r²SCAN single point with band energies, 2 runs (10 atoms, 672 k-points, bands at 235 k-points, spin-polarised): 33 to 39 s each on 16 vCPUs (AMD EPYC).", "r²SCAN single point with density of states (10 atoms, 150 k-points, 1,200-point k-mesh for the density of states, spin-polarised): 18 s on 16 vCPUs (AMD EPYC).", "r²SCAN+SOC single point with density of states (10 atoms, 150 k-points, 1,200-point k-mesh for the density of states): 57 s on 16 vCPUs (AMD EPYC).", "Together these used 6.1 vCPU-hours."]}}